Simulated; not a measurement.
{"formula": "SbSe", "space_group": "C2/m", "property": "electric field gradients and quadrupole couplings", "method": {"name": "r²SCAN+rVV10", "program": "dft", "known_error": "In our tests on 74 crystals, 83 quadrupole couplings of various elements lay typically 10% from the measured ones, and within 25% four times in five, though small ones can be far off."}, "notes": ["The gradients are for atoms at rest. Vzz is the tensor's principal value of largest size. A coupling is the size of eQVzz/h, for the isotope's tabulated quadrupole moment Q (Stone, IAEA, INDC(NDS)-0833, 2021).", "Spin–orbit coupling is left out, which can move the gradients at and beside Sb. In our tests it moved some heavy elements' by next to nothing, and Bi's in Bi₂Se₃ by over half."], "caution": "Some of these results are doubtful; see the notes after them.", "values": {"sites": {"Sb": {"Vzz_1e21_V_per_m2": -26.4, "asymmetry": 0.46, "Vzz_axis": "at 84° to its shortest bond (to Se)", "isotope": "121Sb", "quadrupole_coupling_size_MHz": 347, "highest_NQR_line_MHz": 100}, "Se": {"Vzz_1e21_V_per_m2": -36.3, "asymmetry": 0.22}}}, "structure": {"cell": {"a": 14.221, "b": 3.942, "c": 4.248, "beta": 97.05}, "sites": [["Sb", "4i", 0.1016, 0, 0.1062], ["Se", "4i", 0.3615, 0, 0.2785]], "relaxed_in": "r²SCAN+rVV10", "starting_structure": "a calculated one from the Alexandria database"}, "ground_state": {"method": "r²SCAN+rVV10", "program": "dft", "energy_above_hull_meV_per_atom": 90, "magnetic_order": "none"}, "notes_on_the_results": {"notes": ["By Löwdin's projections, Sb's p orbital along the axis of Vzz holds 1.09 electrons, and the two across it 0.83 each on average. These counts move charge from anions to cations, so they compare only between sites with like neighbours, and to about 0.03 electron. In our tests such counts followed large changes of a gradient, but not always those of about 10%.", "At Se, a coarser mesh of k-points may change the gradient by up to a quarter, or by 0.04 × 10²¹ V/m² where it is small.", "The remaining notes are on the crystal's structure and ground state.", "Another structure of this formula, one built by analogy with a form of BiSe, in space group P-3m1, whose strongest bonds, judged by their lengths, form layers, lies 68 meV per atom below the crystal."]}, "run_times": {"this_property": ["r²SCAN+rVV10 single point with electric field gradients, 2 runs (4 atoms): 25 s (3,600 k-points) and 42 s (8,640 k-points) on 16 vCPUs (AMD EPYC).", "r²SCAN+rVV10 single point (4 atoms, 2,000 k-points): 20 s on 16 vCPUs (AMD EPYC).", "Together these used 23 vCPU-minutes."]}}